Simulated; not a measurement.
{"formula": "Ba6AsTe2Br3", "space_group": "C2/m", "property": "orbital make-up of the electronic states", "method": {"name": "r²SCAN+rVV10, with Löwdin's projections of the states", "program": "our DFT code", "known_error": "In our tests on 61 crystals, our DFT code and VASP agreed within 0.05 eV on a centre and 1 point on a share nine times in ten, but another choice of orbitals often changes a share by 10 to 60% of itself, and typically moves a centre by 0.1 eV, or by 0.3 for an early metal's d and 0.7 for a metal's p."}, "notes": ["Our DFT code projects the states on free atoms' orbitals, made orthogonal by Löwdin's method, and our own script averages over energy, so counts and shares are approximate.", "A shell's centre is the mean energy of the middle 80% of its filled states, over all its element's atoms, and its marks are the means around their 10% and 90% points. Its count includes its share of the bonds, so a formally empty shell has one too.", "Energies are from the Fermi level, and states are counted down to −17 eV. A shell may have gaps between its marks, so its centre is a mean and needn't be a level. Weight in a distant band can pull a mark far out, and the centre too.", "Densities of states are of both spins, and are converged to about 5%, except beside narrow peaks and in dips. Those at the Fermi level are averaged over about 0.1 eV, so beside a steep edge they take in its tail.", "The rest of the states lies in shells that aren't named, such as most elements' outer s, or in no orbital, as between the atoms. Most metals' empty p shells aren't projected on, so their neighbours' counts and shares take in part of that weight.", "The empty d shell of Ba is projected on for the shares, and not for the counts.", "The d shell of Ba is wide enough to take in part of the neighbours' states, so its weight at the Fermi level can be too high.", "These states are calculated without spin–orbit coupling, which would split Ba 5p, Br 4p and Te 5p."], "structure": {"cell": {"a": 8.394, "b": 14.513, "c": 8.088, "beta": 110.18}, "sites": [["Ba", "4i", 0.2353, 0, 0.758], ["Ba", "8j", 0.2384, 0.1581, 0.2407], ["As", "2a", 0, 0, 0], ["Te", "4g", 0, 0.3338, 0], ["Br", "2d", 0, 0.5, 0.5], ["Br", "4h", 0, 0.1712, 0.5]], "relaxed_in": "r²SCAN+rVV10", "starting_structure": "a calculated one from the Alexandria database"}, "values": {"filled_shells": {"Ba 5p": {"electrons_per_atom": 5.9, "centre_eV": -14.93, "lower_mark_eV": -15.2, "upper_mark_eV": -14.6}, "As 4s": {"electrons_per_atom": 1.8, "centre_eV": -10.17, "lower_mark_eV": -11.5, "upper_mark_eV": -10.1}, "As 4p": {"electrons_per_atom": 5.0, "centre_eV": -2.26, "lower_mark_eV": -2.8, "upper_mark_eV": -2.2}, "Te 5s": {"electrons_per_atom": 1.8, "centre_eV": -11.79, "lower_mark_eV": -13.3, "upper_mark_eV": -11.7}, "Te 5p": {"electrons_per_atom": 5.4, "centre_eV": -3.58, "lower_mark_eV": -4.0, "upper_mark_eV": -3.3}, "Br 4p": {"electrons_per_atom": 5.8, "centre_eV": -6.15, "lower_mark_eV": -6.4, "upper_mark_eV": -6.0}}, "states_at_the_fermi_level_per_eV_per_atom": 0.36, "mean_states_per_eV_per_atom_in_ranges_from_the_fermi_level": {"−1.5 to 0 eV": 0.11, "−0.3 to 0 eV": 0.31, "0 to 0.3 eV": 0.49, "0 to 1.5 eV": 0.71}, "shares_at_the_fermi_level_percent": {"Ba 5d": 89, "Br 4p": 2, "Te 5p": 1, "As 4p": 1, "the rest": 6}, "states_at_the_fermi_level_per_eV_per_atom_of_its_element": {"Ba 5d": 0.64, "As 4s": 0.002, "As 4p": 0.047, "Te 5s": 0.002, "Te 5p": 0.032, "Br 4p": 0.027}}, "ground_state": {"method": "r²SCAN+rVV10", "program": "our DFT code", "energy_above_hull_meV_per_atom": 7, "magnetic_order": "none"}, "notes_on_the_results": {"notes": ["Within 1.5 eV of the Fermi level the density of states, per eV and atom and averaged over about 0.1 eV, is highest (1.08) at +1.35 eV. Unaveraged, it is under 0.002, as in a gap or a very light band, from about −2.14 to −0.79 eV."]}, "run_times": {"this_property": ["Our DFT code, r²SCAN+rVV10 single point with density of states, 2 runs (12 atoms, 5×5×5 k-mesh, 900-point k-mesh for the density of states): 78 s to 2.3 min each on 16 vCPUs (Intel Xeon).", "Of these, the runs added for the analysis of the shells (methods run: r²SCAN+rVV10) used 21 vCPU-minutes.", "Of these, the runs added for the analysis of the Fermi level (methods run: r²SCAN+rVV10) used 37 vCPU-minutes.", "A calculation may also rest on runs that weren't added for it."]}}